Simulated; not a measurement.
{"material": "amorphous Sb₂₀Se₈₀", "family": "infrared chalcogenide glasses", "design": {"base": "Se", "second": "Sb", "second_percent": 20, "third": null, "third_percent": 0, "fourth": null, "fourth_percent": 0}, "nominal_atomic_percent": {"Sb": 20.0, "Se": 80.0}, "method": "One cell of this glass. A learned potential (a NEP) made a melt of about 100 atoms at 1400 K. The DFT code then cooled it on r²SCAN+rVV10's own forces, from 1200 to 300 K at 14 K/ps under 0.3 GPa, at Γ, with large-core PAW datasets, a cutoff of 300 eV, a smearing of 0.15 eV, steps of 10 fs and a loose convergence of the electrons. It then relaxed the atoms and the volume at 0 K, with its usual datasets. One cell's values scatter about the glass's. The load was chosen to bring six trial glasses near their measured densities when a learned potential cooled them. So fast a quench leaves more disorder than a real glass has, and the composition may really crystallise or unmix. The DFT code calculated the cells in r²SCAN+rVV10 at Γ, without spin. A cell counts as relaxed if no force is over 0.15 eV/Å. A learned potential proposes how the ions follow a strain or a field, and directions in which it slides are pinned. That can leave one cell's modulus a fifth too high. The moduli are Voigt's averages, an upper bound. Neighbours are counted within 0.4 Å of the sum of their covalent radii but not across four-membered rings, and their means are over the atoms. The mean bond length averages each kind of bond's median. The formation energy is from the elements' crystals, in the same build and at the same cutoff but on their own k-meshes, with no correction. The electrons' responses are plain r²SCAN's. ε∞ and the Born charges are by perturbation theory, on a shifted 2×2×2 mesh. The spectrum is the DFT code's, of independent electrons on a 2×2×2 mesh, with the empty bands raised by HSE06's shift. Tauc's line is fitted where α is 100,000 to 400,000 per cm. The index is at 1550 nm, from that spectrum alone. The index leaves out the defects' absorption, below the Tauc gap or under 0.25 eV in r²SCAN. From that cut up to the foot of the range of Tauc's fit, or to 0.2 eV above the cut if that is higher, ε₂ is capped by a curve of Tauc's form, (1 − cut/E)², which is scaled to meet the spectrum there, so that ε₂ falls to zero with no step. That shape is a choice. The cut, and the share of ε₂ that the cap keeps, are the whole glass's. A nearly gapless cell's index can be a fifth from the others'. In plain r²SCAN this cell's gap is 1.09 eV at Γ, but 1.04 eV on the spectrum's mesh, so a gap at Γ overstates its band gap.", "check_against_measurements": "None of these values has been checked against measurements.", "atoms_in_the_cell": {"Sb": 20, "Se": 80}, "density_g_per_cm3": 4.596, "youngs_modulus_gpa": null, "mean_coordination": 2.22, "mean_bond_length_angstrom": 2.499, "formation_energy_ev_per_atom": -0.04, "static_dielectric_constant": 13.004, "refractive_index": 2.791, "tauc_gap_ev": 1.557, "bulk_modulus_gpa": null, "shear_modulus_gpa": null, "electronic_dielectric_constant": 7.98, "hse06_gap_between_levels_at_gamma_ev": 1.554, "failures": [], "structure_relaxed_by_dft": {"cubic_cell_side_angstrom": 14.679, "positions_angstrom": {"Sb": [[12.135, 9.519, 11.395], [0.369, 5.579, 3.579], [13.737, 2.11, 0.057], [7.93, 2.435, 11.356], [10.998, 7.976, 2.995], [12.316, 1.096, 11.467], [6.37, 0.011, 4.972], [14.041, 0.429, 6.665], [10.831, 5.031, 10.981], [5.841, 6.863, 9.412], [1.599, 7.741, 0.81], [13.527, 8.678, 7.479], [6.829, 0.43, 14.118], [1.179, 12.881, 1.048], [4.228, 11.69, 14.196], [4.909, 6.87, 3.572], [9.534, 13.199, 2.135], [10.627, 4.358, 4.821], [9.001, 11.63, 6.11], [1.932, 1.235, 4.05]], "Se": [[12.194, 4.143, 2.719], [13.593, 2.995, 10.129], [2.52, 10.671, 1.373], [0.067, 5.985, 12.106], [4.735, 9.588, 12.667], [8.453, 13.47, 7.855], [12.024, 13.12, 8.682], [2.568, 4.182, 4.364], [11.206, 6.84, 5.306], [2.892, 7.43, 6.919], [4.269, 10.401, 10.508], [7.47, 6.186, 3.758], [8.939, 5.176, 12.776], [14.345, 6.53, 8.672], [0.467, 5.329, 1.016], [9.54, 6.399, 9.121], [1.774, 7.807, 3.412], [3.46, 14.208, 1.441], [14.272, 2.178, 4.381], [12.426, 11.822, 6.731], [1.102, 5.908, 6.918], [3.199, 2.911, 10.092], [8.042, 10.41, 13.141], [6.491, 1.242, 9.573], [8.62, 0.096, 12.274], [12.469, 11.127, 2.2], [7.329, 12.944, 0.747], [9.893, 7.251, 13.327], [14.391, 0.347, 12.961], [12.257, 3.94, 6.791], [7.833, 8.464, 4.29], [3.457, 6.541, 12.834], [11.068, 11.903, 11.558], [12.784, 0.416, 1.849], [4.599, 14.086, 6.83], [6.866, 3.037, 2.067], [10.092, 2.715, 9.977], [0.005, 9.792, 10.938], [5.294, 3.484, 13.288], [10.228, 11.183, 13.651], [5.28, 13.906, 12.252], [13.803, 8.47, 0.011], [8.699, 8.619, 11.747], [9.335, 0.936, 3.151], [5.148, 2.95, 8.732], [8.074, 9.475, 2.169], [6.513, 4.563, 0.353], [2.021, 6.643, 10.957], [6.724, 8.68, 7.753], [7.168, 12.32, 4.383], [13.574, 10.773, 0.011], [0.285, 10.446, 8.709], [5.766, 9.943, 1.822], [3.542, 11.178, 4.751], [3.036, 14.598, 12.354], [13.219, 9.306, 3.422], [1.263, 2.072, 7.241], [11.003, 5.791, 1.544], [4.478, 11.754, 6.84], [14.118, 14.06, 9.252], [1.254, 11.545, 5.059], [11.826, 1.697, 7.331], [0.514, 13.385, 3.746], [11.077, 12.827, 5.052], [2.251, 1.57, 1.445], [11.548, 2.65, 13.451], [4.725, 5.993, 7.233], [11.43, 13.79, 0.384], [4.082, 4.597, 2.612], [2.076, 12.464, 12.879], [8.454, 0.61, 6.408], [5.104, 7.796, 1.125], [0.323, 3.654, 11.897], [7.769, 10.22, 9.167], [3.172, 4.389, 13.742], [11.437, 8.899, 8.977], [8.991, 2.223, 1.215], [7.609, 5.006, 8.976], [2.13, 1.032, 9.229], [6.036, 11.728, 9.802]]}}, "notes_on_the_results": {"why_null": "Values of youngs_modulus_gpa, bulk_modulus_gpa and shear_modulus_gpa that aren't known to be sound are left out."}, "run_times": ["melt and quench on a learned NEP in LAMMPS, and an anneal on PET-MAD-S 1.6, of which only 4 hot melts are used here, 6 runs (100 atoms): 1,118 to 1,157 s each on 4 vCPUs (AMD EPYC).", "r²SCAN+rVV10 dynamics in the DFT code, for one of a quench's four stages, 15 runs (100 atoms): 151 to 247 s each on one H200.", "r²SCAN+rVV10 relaxation, 4 runs (100 atoms): 155 to 391 s each on 8 vCPUs (AMD EPYC, Intel Xeon).", "r²SCAN optical spectrum and HSE06 levels in the DFT code, 4 runs (100 atoms): 187 to 225 s each on 16 vCPUs (AMD EPYC, Intel Xeon).", "r²SCAN+rVV10 dynamics in the DFT code, for one of a quench's four stages (100 atoms): 180 s on one H100.", "r²SCAN+rVV10 elastic constants in the DFT code, with the ions' moves proposed by the learned potential PET-MAD-S 1.6, 4 runs (100 atoms): 262 to 551 s each on 16 vCPUs (AMD EPYC, Intel Xeon).", "r²SCAN response to a field in the DFT code, 4 runs (100 atoms): 523 to 1,257 s each on 16 vCPUs (Intel Xeon).", "r²SCAN+rVV10 force constants in the DFT code, along moves proposed by the learned potential PET-MAD-S 1.6, 4 runs (100 atoms): 119 to 632 s each on 16 vCPUs (Intel Xeon)."]}